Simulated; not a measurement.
{"formula": "Ga2AsP", "space_group": "P-4m2", "property": "point defect", "of": {"defect": "O on P's site"}, "method": {"name": "DD-RSH-CAM supercell at one k-point, with the atoms held where r²SCAN left them after a search in PBEsol, and corrected for its size", "program": "VASP 6.6.1, with our DFT code for the band gap and the permittivities, and pydefect 0.10.1 for the correction", "known_error": "Seventeen donors' levels were 0.19 eV from measured ones on average, but the six deeper than 0.1 eV were 0.4 off and the worst 1.7."}, "notes": ["VASP then ran DD-RSH-CAM on four of the defect's structures and on the perfect cell, with the atoms held. Those are the states that were stable in r²SCAN or might become so, and the hybrid hasn't tested any other charge. The valence-band top is the perfect cell's highest level, moved by r²SCAN's step from its k-point to the true top, and the gap of 1.9 eV is DD-RSH-CAM's by our DFT code. DD-RSH-CAM's share of exact exchange falls from 100% at short range to 10% at long range, which is the inverse of the crystal's electronic permittivity, and is half way between at 0.4 Å.", "Only the nearest neighbours are listed, so longer bonds may be left out.", "The remaining notes are on the crystal's structure and ground state.", "The gap in r²SCAN is typically 20 to 30% too narrow, by our tests."], "caution": "Some of these results are doubtful; see the notes after them.", "structure": {"cell": {"a": 3.929, "c": 5.559}, "sites": [["Ga", "2g", 0, 0.5, 0.2585], ["As", "1a", 0, 0, 0], ["P", "1c", 0.5, 0.5, 0.5]], "relaxed_in": "r²SCAN", "starting_structure": "an ordered model of a disordered alloy, made by putting other elements into a structure from the Materials Project or the Crystallography Open Database and relaxing it with the learned potential PET-OMat"}, "values": {"host_band_gap_eV": 1.9, "stable_charges": [1, 0, -1], "transition_levels": [{"charges": "+1/0", "above_valence_band_eV": 1.08, "below_conduction_band_eV": 0.83}, {"charges": "0/-1", "above_valence_band_eV": 1.09, "below_conduction_band_eV": 0.82}]}, "ground_state": {"method": "r²SCAN", "program": "our DFT code", "energy_above_hull_meV_per_atom": 8, "magnetic_order": "none"}, "notes_on_the_results": {"notes": ["Charges from +1 to −3 were calculated, in a supercell of 48 atoms whose images lie 10.4 Å apart. There, at one mean-value k-point, away from Γ, VASP relaxed 15 defect structures with PBEsol, and then, with r²SCAN, the best at each charge that the defect held. A relaxation stops, often at its first step in the second functional, once it is predicted to gain under 4 meV more in the first or 8 meV in the second, and that gain is counted. One that runs out of steps may have up to 50 meV left. The size correction (after Kumagai and Oba) uses a static permittivity of 12.3.", "As the Fermi level rises through the gap, the defect's charge goes from +1 to 0, then −1. (+1/0) lies 1.08 eV above the valence-band top and 0.83 eV below the conduction-band bottom. (0/−1) lies 1.09 eV above the valence-band top and 0.82 eV below the conduction-band bottom.", "Counting from the valence-band top, the study from r²SCAN's energies, in HSE06's gap of 1.9 eV, has (+1/−1) at 0.99 eV. That puts (+1/−1) 0.91 eV below HSE06's conduction-band bottom.", "At a charge of +1, it has 4 Ga at 2.15 to 2.23 Å, where P had 4 Ga at 2.38 Å. At a charge of 0, with one unpaired electron and 46% of the atoms' spin on four Ga, it has 4 Ga at 2.11 to 2.17 Å, where P had 4 Ga at 2.38 Å. At a charge of −1, it has 3 Ga at 1.94 to 2.06 Å, where P had 4 Ga at 2.38 Å, and lies 0.8 Å off the site, and one Ga atom has moved 0.9 Å towards the defect's site.", "The charge 0 is stable by only 0.01 eV, which is within this method's error, so it may not be stable at all.", "Another form of this crystal is 4 meV per atom lower, so this one may be unstable to a distortion that this supercell can't hold."]}, "run_times": {"this_property": ["Our DFT code, r²SCAN DFPT permittivity and Born charges with their ground state (4 atoms, 245 k-points, 1,183-point k-mesh for the density and further k-points of its own for the field's response): 43 s on 4 vCPUs (AMD EPYC).", "Our DFT code, RPA@r²SCAN dielectric matrix at one q-point with its ground state (4 atoms, 4 k-points, 770 empty bands, 150 eV screening cutoff): 8 s on 4 vCPUs (AMD EPYC).", "Our DFT code, DD-RSH-CAM single point (4 atoms, 108 k-points): 12 s on 16 vCPUs (AMD EPYC).", "Our DFT code, DD-RSH-CAM's screened stand-in single point with band energies (4 atoms, 108 k-points, bands at 1 k-point): 18 s on 16 vCPUs (AMD EPYC).", "Our DFT code, r²SCAN single point (4 atoms, 96 k-points): 5 s on 4 vCPUs (AMD EPYC).", "Our DFT code, HSE06 single point with band energies (4 atoms, 108 k-points, bands at 1 k-point): 13 s on 16 vCPUs (AMD EPYC).", "Our DFT code, r²SCAN single point with band energies (4 atoms, 216 k-points, bands at 4 k-points): 7 s on 4 vCPUs (AMD EPYC).", "Our DFT code, r²SCAN DFPT Γ-point phonons, permittivity and Born charges with their ground state (4 atoms, 245 k-points, 1,183-point k-mesh for the density and further k-points of its own for the field's response): 41 s on 4 vCPUs (AMD EPYC).", "pydefect, finite-size charge corrections, 19 runs: 2 s each on 4 vCPUs (AMD EPYC), summing to 38 s.", "Its runs, timed or not, include those on the perfect crystal, and the semilocal search for the defect's structures."]}}